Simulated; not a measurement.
{"formula": "Sr5Ta4O15", "space_group": "P-3c1", "property": "a calculation that gave no result", "of": {"calculation": "a search for hops in a learned potential", "settings": {"ion": "O", "by": "vacancy"}}, "method": {"name": "a search for hops in a learned potential, for the crystal as relaxed in r²SCAN", "program": "UPET 0.3.1, and the DFT code"}, "notes": ["The remaining notes are on the crystal's structure and ground state.", "In a wide-gap oxide of Ti, V, Nb, Ta, Mo or W, the gap in r²SCAN is typically 0 to 15% below the measured edge of absorption, by our tests."], "caution": "The crystal's structure or ground state is in some doubt; see the notes after the results.", "structure": {"cell": {"a": 5.661, "c": 23.057}, "sites": [["Sr", "2a", 0, 0, 0.25], ["Sr", "4d", "1/3", "2/3", 0.0281], ["Sr", "4d", "1/3", "2/3", 0.3601], ["Ta", "4c", 0, 0, 0.0921], ["Ta", "4d", "1/3", "2/3", 0.1978], ["O", "6f", 0.4594, 0, 0.25], ["O", "12g", 0.1012, 0.3317, 0.4439], ["O", "12g", 0.1209, 0.3304, 0.6546]], "relaxed_in": "r²SCAN", "starting_structure": "a calculated one from the Materials Project"}, "ground_state": {"method": "r²SCAN", "program": "dft", "energy_above_hull_meV_per_atom": 0, "magnetic_order": "none"}, "notes_on_the_results": {"notes": ["No barrier is given for O by vacancies, since the search in the learned potential failed to reach the saddle of a hop that may decide the barrier, and a second search, in PET-OMat, gave no sound path either. So DFT had no sound path to calculate. The search ran in the learned potential PET-MAD, in a supercell of 144 atoms that repeats every 9.8 Å, with the crystal's lattice held. The vacancy and its saddles were then relaxed again in a cell of 288 atoms (9.8 Å), whose energies are given. The potential has no notion of charge. The vacancy is lowest at O2. It is 0.96 eV higher at O1. A plain vacancy at O3 isn't stable. Energies are counted from the vacancy's lowest form. The vacancy's lowest hops are one from O2 to O2, of 2.89 Å in the ab plane, with its saddle at 0.51 eV; one from O2 to O1, in which 2 atoms move, but not in step, by 2.87 and 2.75 Å, at 1.18 eV; one from O2 to O1, in which 2 atoms move, but not in step, by 2.87 and 2.77 Å, at 1.39 eV; one from O1 to O1, of 2.86 Å in the ab plane, at 1.46 eV; one from O2 to O2, of 2.91 Å in the ab plane, at 2.35 eV. Of 46 candidate hops, 16 were followed to a saddle, and 1 of those proved to be several hops in a row. The search dropped 6 of the 46 beforehand, for lying over about 8 eV halfway or for sliding to another resting place. As the potential relaxes them, without DFT, the hops that it followed to a saddle cross the crystal in the ab plane at 1.39 eV, which is at best an upper limit. That figure doesn't count as a value. Halfway along, and roughly relaxed by the potential in the smaller cell, 2 hops whose saddles weren't reached lie at 0.67 eV (though its saddle is probably over 0.94) and 0.86 eV. The search broke down there, so that is no result. The search was then repeated with PET-OMat as the potential. As the potential relaxes them, without DFT, the hops that it followed to a saddle cross the crystal in the ab plane at 1.43 eV, which is at best an upper limit. That figure doesn't count as a value. Halfway along, and roughly relaxed by the potential in the smaller cell, 2 hops whose saddles weren't reached lie at 0.68 eV and 0.74 eV (though its saddle is probably over 0.84). The search broke down there, so that is no result. Every barrier, place, length and energy here, but the perfect crystal's, comes from structures that the learned potential relaxed and DFT didn't. Fixed settings of the search for hops, unless a run says otherwise: BFGS relaxes the defect's forms to 0.015 eV/Å or for 150 steps, whichever comes first. Each hop is first relaxed halfway along, in up to 5 of the roomiest ways past the atoms in between. Only hops that may bear on a barrier, and a few more, get a band, by one of those ways. Another way gets one only if its middle lies below that band's top, so a lower way can be missed. A band starts with 5 to 9 images between its ends, and has springs of 1 eV/Å² and the improved tangent. FIRE moves it to 0.3 eV/Å or for 25 steps, and then, with its top image climbing and looser limits for the others, to 0.04 eV/Å or for 80 steps. A band that passes a resting place is split there. A top image that hasn't settled is then moved on its own, by BFGS. A hop is given up if its ends relax to other places, if over 0.12 eV/Å is left on its top image, or if an atom jumps over 2.2 Å between images. In a larger cell BFGS relaxes each form and saddle to 0.01 eV/Å or for 110 steps, with a saddle kept from moving along its unstable mode, or along its band if none is found. It counts as lost there if its fastest atom's distance to one of its 4 nearest neighbours changes by over 0.3 Å. Any band still running 120 minutes into the search is stopped, and so is any relaxation at 180 minutes. Fixed settings of the denser bands in PET-MAD: up to 12 hops that still have no saddle, and may decide the easiest path or the barrier that was asked for, get such bands from two starts, and keep the lower. Those have 7 to 35 images between their ends, whatever number the run has set, and springs of 5 eV/Å². FIRE moves them whole for up to 250 steps, and only then do their top images climb, by BFGS. They are given up 220 minutes into the search, and in this potential the search's other two limits on time are 180 minutes longer than usual. Within one search, any second potential only recalculates the energies, with no atom moved, and its figures aren't given here.", "The remaining notes are on the crystal's structure and ground state.", "Learned potentials relaxed some other structures of this formula and put them higher, and DFT didn't calculate them, so one may still be lower."]}, "run_times": {"this_calculation": ["The learned potential PET-MAD, relaxations and nudged elastic bands for a vacancy's hops, then single points of the smaller cell in PET-OMat (143 atoms, at least 16 paths, minima and saddles relaxed again with 287 atoms): 5.1 h on 16 vCPUs (AMD EPYC).", "The learned potential PET-OMat, relaxations and nudged elastic bands for a vacancy's hops, then single points of the smaller cell in PET-MAD (143 atoms, at least 21 paths, minima and saddles relaxed again with 287 atoms): 4.9 h on 16 vCPUs (AMD EPYC).", "Together these used 161 vCPU-hours."]}}